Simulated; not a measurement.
{"formula": "Ti2Ga", "space_group": "Cmcm", "property": "magnetic ground state among collinear orders", "method": {"name": "r²SCAN", "program": "dft", "known_error": "On metals with no moment on V to Ni or in an f shell in our tests, it told rightly whether a magnet has a net moment or is an antiferromagnet in 4 of 7, gave moments to 7 of 18 that have no magnetic order, and made weak magnets' moments several times too large. Its competing phases and elements may have used any of our builds. Put on one zero, their energies agreed within 0.13 meV per atom in nine of ten, but about one magnetic run in fifty ended in another state."}, "notes": ["The moments are spins alone, and a site's is that within a sphere whose radius is about 0.4 of its atom's shortest bond.", "A label such as Ti1 counts that element's sites, in the structure's order."], "caution": "Some of these results are doubtful; see the notes after them.", "values": {"magnetic_order": "antiferromagnetic", "kind_of_order_is_decided_in_this_method": true, "net_moment_μB_per_formula_unit": 0.0, "site_moments_μB": {"Ti1": [0.82, -0.82], "Ti2": [0.62, -0.62]}, "list_of_orders": [{"order": "the ground state's order (spins opposed in half of the Ti2–Ti2 pairs at 2.78 Å and half of the Ti1–Ti2 pairs at 2.82 Å)", "energy_meV_per_magnetic_atom": -29}, {"order": "spins opposed in half of the Ti2–Ti2 pairs at 2.78 Å (0.5 μB on only half of the Ti)", "energy_meV_per_magnetic_atom": -5.2}, {"order": "no moments", "energy_meV_per_magnetic_atom": 0}]}, "structure": {"cell": {"a": 3.069, "b": 14.036, "c": 4.543}, "sites": [["Ti", "4c", 0, 0.0651, 0.25], ["Ti", "4c", 0, 0.734, 0.25], ["Ga", "4c", 0, 0.3935, 0.25]], "relaxed_in": "r²SCAN", "starting_structure": "a calculated one from the Open Quantum Materials Database"}, "ground_state": {"method": "r²SCAN", "program": "dft", "energy_above_hull_meV_per_atom": 58}, "notes_on_the_results": {"notes": ["By their coarse meshes of k-points, the list's energies can be several meV off.", "The crystal lies 58 meV per atom above another structure of this formula, a measured one (COD 1522382) in space group P6_3/mmc.", "Spins are opposed in half of the Ti2–Ti2 pairs at 2.78 Å and in half of the Ti1–Ti2 pairs at 2.82 Å. Only some starts reach its moments, and DFT often gives such a metal moments that the real one lacks, so this one's may not be real.", "This is the lowest state found from 19 collinear starts. The list's distances and energies, per Ti, are from rougher runs with fewer k-points, on one structure close to the final one. With the two compared states relaxed and with the full k-points, this state lies 19.2 meV per Ti below the state without moments.", "In its magnetic order, a distortion strains the crystal by up to 0.3% and shifts atoms by up to 0.02 Å, which is averaged out in the structure that is given."]}}